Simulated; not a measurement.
{"formula": "NbV2Al2", "space_group": "C2/m", "property": "relaxed structure and formation energy", "method": {"name": "r²SCAN", "program": "dft", "known_error": "On magnetic metals in our tests, it missed measured formation enthalpies by 0.08 eV per atom and volumes by 2% on average. Its competing phases and elements may have used any of our builds. Put on one zero, their energies agreed within 0.13 meV per atom in nine of ten, but about one magnetic run in fifty ended in another state."}, "notes": ["A learned potential took the relaxation's first steps, and DFT finished it. No distortion of lower symmetry was looked for, except any that an order of spins or orbitals brings, so the crystal may be unstable against one.", "The hull is built from a list of measured and predicted phases of these elements, in the same method. Most of those were relaxed by a learned potential and then loosely by DFT, which in a few left the potential's cell as it was.", "In our tests the cohesive energies of 22 transition metals missed by 0.4 eV per atom on average, and a compound carries its elements' errors in proportion.", "The states at the Fermi level are averaged over about 0.1 eV.", "The formation energy is relative to bcc Nb, bcc V and fcc Al.", "Our list of phases has no other structure of this formula, so none was compared."], "caution": "Some of these results are doubtful; see the notes after them.", "structure": {"cell": {"a": 9.427, "b": 3.284, "c": 6.738, "beta": 133.1}, "sites": [["Nb", "2a", 0, 0, 0], ["V", "4i", 0.3917, 0, 0.6126], ["Al", "4i", 0.1826, 0, 0.7751]], "relaxed_in": "r²SCAN", "before_relaxation": {"source": "a calculated one from the Alexandria database", "space_group": "C2/m", "cell": {"a": 9.419, "b": 3.316, "c": 6.739, "beta": 132.92}, "sites": [["Nb", "2a", 0, 0, 0], ["V", "4i", 0.3915, 0, 0.6128], ["Al", "4i", 0.1827, 0, 0.7744]]}}, "values": {"formation_energy_eV_per_atom": -0.238, "energy_above_hull_meV_per_atom": 129, "cohesive_energy_eV_per_atom": 4.83, "band_gap_eV": 0.0, "states_at_fermi_level_per_eV_per_atom": 0.44, "unenhanced_sommerfeld_coefficient_mJ_per_K2_per_mol_of_atoms": 1.05, "density_g_per_cm3": 5.42, "volume_Å3_per_atom": 15.23, "magnetic_order": "antiferromagnetic", "kind_of_order_is_decided_in_this_method": false, "net_moment_μB_per_formula_unit": 0.0, "dimensions_of_bonding": 3, "is_polar": false, "nearest_neighbours_Å": {"V–V": 2.57, "Nb–V": 2.63, "V–Al": 2.7}, "neighbours": {"Nb": "6 V (4 at 2.63 and 2 at 3.14 Å), 6 Al (4 at 2.78 and 2 at 2.97 Å) and 2 Nb at 3.28 Å", "V": "5 V (2 at 2.57, 1 at 3.27 and 2 at 3.28 Å), 3 Nb (2 at 2.63 and 1 at 3.14 Å) and 5 Al (2 at 2.70, 2 at 2.74 and 1 at 2.83 Å) [1 more Al at 3.24 Å]", "Al": "5 V (2 at 2.70, 2 at 2.74 and 1 at 2.83 Å), 3 Nb (2 at 2.78 and 1 at 2.97 Å) and 3 Al (1 at 2.86 and 2 at 2.87 Å)"}, "lowest_mixture_of_other_formulas": [{"formula": "NbV2Al", "space_group": "Fm-3m", "share_of_atoms": 0.5, "formation_energy_eV_per_atom": -0.335, "structure_is_by_analogy": true}, {"formula": "NbAl3", "space_group": "I4/mmm", "share_of_atoms": 0.3, "formation_energy_eV_per_atom": -0.481, "structure_is_from": "the Materials Project"}, {"formula": "V3Al", "space_group": "Fm-3m", "share_of_atoms": 0.2, "formation_energy_eV_per_atom": -0.278, "structure_is_from": "our own calculations"}], "energy_above_that_mixture_meV_per_atom": 129}, "notes_on_the_results": {"notes": ["The magnetic order is undecided, since the lowest states are too close to rank with confidence. Only some starts reach its moments, and DFT often gives such a metal moments that the real one lacks, so this one's may not be real."]}, "run_times": {"relaxation_and_ground_state": ["The learned potential PET-OMat, first guess at the structure, which DFT may not use (5 atoms): 7 s on 4 vCPUs (AMD EPYC).", "r²SCAN single point, 10 runs (5 atoms): from 7 s (648 k-points, light settings) to 22 s (576 k-points, spin-polarised, light settings) on 4 vCPUs (AMD EPYC), summing to 2.0 min.", "r²SCAN single point, 11 runs (spin-polarised): from 10 s to 22 s (both of those: 10 atoms, 288 k-points, light settings) on 16 vCPUs (AMD EPYC), summing to 2.5 min.", "r²SCAN relaxation, 4 runs (5 atoms): from 8 s (540 k-points, 6 steps) to 26 s (1,176 k-points, spin-polarised, 5 steps) on 16 vCPUs (AMD EPYC), summing to 62 s.", "r²SCAN single point with band energies (5 atoms, 1,176 k-points, bands at 792 k-points, spin-polarised): 21 s on 16 vCPUs (AMD EPYC).", "Together these used 70 vCPU-minutes."]}}